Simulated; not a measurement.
{"formula": "Nb2Ir2InSb", "space_group": "I-42d", "property": "lattice thermal conductivity", "of": {"temperature_K": 300}, "method": {"name": "the phonons' Boltzmann equation with three-phonon, four-phonon and isotope scattering, and wave-like tunnelling between branches, on forces from r²SCAN", "program": "The DFT code, phono3py 4.13 and FourPhonon 1.3, with our own scripts for the force constants", "known_error": "In our test of r²SCAN near 300 K on 44 crystals that are bonded in three dimensions, it lay typically 13% above single crystals' measured values and 50% above polycrystals', and one in ten was off by a factor of 2."}, "notes": ["The conductivity is a mean over directions, for the perfect lattice as it is at 0 K, whether or not that survives to this temperature.", "The force constants were fitted to the forces in 118 randomly displaced supercells, with Born charges found by perturbation theory with r²SCAN.", "The strongest bonds set the cubic forces' share, which says little of a loosely held atom.", "The carriers' medians are weighted by the heat that each mode carries, and that of the free path needn't be the product of the other two. These medians follow whichever modes still carry the heat, so more scattering can raise them.", "Branches are counted from the lowest at each wavevector.", "The phonons' mesh has 810 wavevectors, and a listed mode's share of the heat is that of all its equivalent wavevectors together. The modes nearest Γ also stand for the longer waves that the mesh misses, so their shares, and those of the lowest frequencies, depend on the mesh.", "Tunnelling between branches is in the conductivity, and is left out of the shares of the heat and of the medians.", "The crystal is taken as perfectly ordered, and any mixing of its elements on one kind of site, as in a solid solution, would usually lower the conductivity, and greatly if their masses differ widely.", "Wavevectors q are in the reciprocal axes of the conventional cell.", "The values leave out spin–orbit coupling.", "The remaining notes are on the crystal's structure and ground state.", "In an intermetallic compound, boride, carbide or silicide of a transition metal, the gap in r²SCAN can be too wide as well as too narrow."], "structure": {"cell": {"a": 6.198, "c": 12.418}, "sites": [["Nb", "8c", 0, 0, 0.2465], ["Ir", "8d", 0.2589, 0.25, 0.125], ["In", "4a", 0, 0, 0], ["Sb", "4b", 0, 0, 0.5]], "relaxed_in": "r²SCAN", "starting_structure": "a calculated one from the Open Quantum Materials Database"}, "values": {"conductivity_W_per_m_K": 15, "conductivity_by_axis_W_per_m_K": {"a": 16, "b": 16, "c": 15}, "isotopically_pure_conductivity_W_per_m_K": 15, "conductivity_in_100_nm_grains_W_per_m_K": 8.1, "conductivity_by_axis_within_one_100_nm_grain_W_per_m_K": {"a": 8.3, "b": 8.3, "c": 7.6}, "frequency_below_which_heat_is_carried_in_100_nm_grains_cm-1": {"50%": 82, "90%": 178}, "percent_of_heat_by_the_lowest_three_branches_in_100_nm_grains": 52, "lattice_thermal_diffusivity_mm2_per_s": 7.7, "isochoric_heat_capacity_MJ_per_m3_K": 1.97, "heat_carriers": {"median_free_path_nm": 83, "median_speed_km_per_s": 2.5, "median_lifetime_ps": 27, "percent_of_heat_capacity_that_carries_half_the_heat": 1.7}, "frequency_below_which_heat_is_carried_cm-1": {"50%": 60, "90%": 152}, "percent_of_heat_by_frequency_cm-1": {"0 to 20": 7, "20 to 40": 21, "40 to 60": 20, "60 to 80": 17, "80 to 100": 12, "100 to 120": 7, "120 to 140": 3, "140 to 160": 3, "160 to 180": 3, "180 to 200": 2, "over 200": 3}, "percent_of_heat_by_branch": {"1": 24, "2": 20, "3": 26, "4": 3, "5": 1, "6": 1, "7 to 36": 24}, "modes_that_carry_the_most_heat": [{"branch": 3, "at": "q = (1/9, 0, 0)", "equivalent_wavevectors": 4, "frequency_cm-1": 30, "speed_km_per_s": 4.9, "lifetime_ps": 190, "percent_of_heat": 5.0}, {"branch": 3, "at": "q = (1/9, 0, 1/5)", "equivalent_wavevectors": 8, "frequency_cm-1": 40, "speed_km_per_s": 4.9, "lifetime_ps": 64, "percent_of_heat": 2.7}, {"branch": 3, "at": "q = (0, 0, 1/5)", "equivalent_wavevectors": 2, "frequency_cm-1": 27, "speed_km_per_s": 4.9, "lifetime_ps": 220, "percent_of_heat": 2.6}, {"branch": 2, "at": "q = (1/9, 0, 1/5)", "equivalent_wavevectors": 8, "frequency_cm-1": 21, "speed_km_per_s": 2.6, "lifetime_ps": 160, "percent_of_heat": 2.0}, {"branch": 1, "at": "q = (1/9, 0, 0)", "equivalent_wavevectors": 4, "frequency_cm-1": 16, "speed_km_per_s": 2.6, "lifetime_ps": 250, "percent_of_heat": 1.8}, {"branch": 2, "at": "q = (1/9, 0, 0)", "equivalent_wavevectors": 4, "frequency_cm-1": 16, "speed_km_per_s": 2.6, "lifetime_ps": 240, "percent_of_heat": 1.8}, {"branch": 3, "at": "q = (1/9, 1/9, 1/5)", "equivalent_wavevectors": 8, "frequency_cm-1": 50, "speed_km_per_s": 4.8, "lifetime_ps": 48, "percent_of_heat": 1.8}, {"branch": 1, "at": "q = (1/9, 0, 1/5)", "equivalent_wavevectors": 8, "frequency_cm-1": 20, "speed_km_per_s": 2.5, "lifetime_ps": 150, "percent_of_heat": 1.6}], "heat_capacity_weighted_anharmonic_linewidth_percent_of_frequency": 0.41, "cubic_forces_at_classical_thermal_displacements_percent_of_harmonic": 13, "four_phonon_percent_of_heat_carrying_phonons_scattering": 4, "tunnelling_percent_of_conductivity": 3}, "ground_state": {"method": "r²SCAN", "program": "dft", "energy_above_hull_meV_per_atom": 0, "magnetic_order": "none"}, "notes_on_the_results": {"notes": ["The conductivity would be 4% higher without four-phonon scattering, and 1% lower in the relaxation-time approximation.", "Our own correction for the longest sound waves, which phono3py's mesh samples poorly, gives 10% of the conductivity.", "The grains' walls are taken to scatter every phonon. The conductivity in grains includes 0.40 W/(m K) of tunnelling, which was calculated again with the walls' scattering added to the modes' widths. The values by axis within one grain include tunnelling.", "By the fitted force constants, the lowest optical mode at Γ is 91 cm⁻¹, with 59% of its kinetic energy on Ir and 29% on Sb; and the lowest mode of the waves that double the cell, at the zone-boundary point q = (0, 0, 1), is 64 cm⁻¹, moving the atoms mostly perpendicular to c, with 51% of its kinetic energy on Ir, 17% on Sb, 16% on In and 15% on Nb. A mode can be low because its atoms are heavy, so these shares needn't show which atom is held most loosely.", "A separate calculation of its harmonic spectrum, by frozen waves, found no imaginary mode at its own wavevectors."]}, "run_times": {"this_property": ["Drawing of randomly displaced supercells: 2 s on 4 vCPUs (AMD EPYC).", "r²SCAN single point, 112 runs: from 8 s (36 atoms, 12 k-points) to 46 s (60 atoms, 16 k-points) on 16 vCPUs (AMD EPYC), summing to 40 min.", "r²SCAN single point, 10 runs (36 atoms, 9 k-points): 33 to 39 s each on 4 vCPUs (AMD EPYC), summing to 6.0 min.", "r²SCAN DFPT permittivity and Born charges with their ground state (12 atoms, 144 k-points, further k-points of its own for the field's response): 69 s on 16 vCPUs (AMD EPYC).", "phono3py and FourPhonon, phonon Boltzmann transport with three-phonon scattering and randomly sampled four-phonon processes, after a fit of force constants to given forces (12 atoms, 810 three-phonon q-points): 5.2 min on 16 vCPUs (AMD EPYC).", "Together these used 13 vCPU-hours."]}}